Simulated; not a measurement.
{"formula": "NaTaSiO5", "space_group": "C2/c", "property": "band gap", "method": {"name": "HSE06, without phonons or spin–orbit coupling, but for the values that name the coupling", "program": "dft"}, "notes": ["HSE06's band edges were sought on its k-mesh, at points where the ground state's bands lie at or near their edges, and where its own levels pointed to a narrower gap. So a place that symmetry doesn't fix is usually taken from those bands, and is only rough.", "The change that spin–orbit coupling makes to the gap is from HSE06 made self-consistent with it.", "Coordinates of k are in the reciprocal axes of the conventional cell."], "structure": {"cell": {"a": 6.796, "b": 8.653, "c": 7.348, "beta": 115.52}, "sites": [["Na", "4e", 0, 0.3303, 0.25], ["Ta", "4a", 0, 0, 0], ["Si", "4e", 0, 0.6795, 0.25], ["O", "4e", 0, 0.0715, 0.25], ["O", "8f", 0.0891, 0.2114, 0.6197], ["O", "8f", 0.1908, 0.4356, 0.8994]], "relaxed_in": "r²SCAN", "starting_structure": "a calculated one from the Open Quantum Materials Database"}, "values": {"band_gap_eV": 5.49, "gap_type": "indirect, but nearly direct", "valence_top_at": "near k = (0.36, 0.25, −0.14)", "conduction_bottom_at": "Γ", "least_direct_gap_eV": 5.52, "least_direct_gap_at": "Γ", "band_gap_with_spin_orbit_eV": 5.44, "least_direct_gap_with_spin_orbit_eV": 5.47}, "ground_state": {"method": "r²SCAN", "program": "dft", "energy_above_hull_meV_per_atom": 0, "band_gap_eV": 4.39, "band_gap_with_spin_orbit_eV": 4.33, "magnetic_order": "none"}, "notes_on_the_results": {"on_the_method": {"known_error": "In our tests on 35 oxides of early transition metals to which it gave over 4 eV, HSE06's gap was always wider than the measured one, mostly an edge of absorption, by 1.0 eV on average."}}, "run_times": {"this_property": ["HSE06 single point with band energies, 2 runs (16 atoms): 10 s (3×3×3 k-mesh, bands at 1 k-point) and 12 s (30 k-points, bands at 6 k-points) on 16 vCPUs (AMD EPYC).", "HSE06+SOC single point with band energies (16 atoms, 3×3×3 k-mesh, bands at 1 k-point): 54 s on 16 vCPUs (AMD EPYC).", "Together these used 20 vCPU-minutes."]}}